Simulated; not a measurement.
{"formula": "Pr2ThS5", "space_group": "Pnma", "property": "band gap", "method": {"name": "HSE06, without phonons or spin–orbit coupling, but for the values that name the coupling", "program": "our DFT code", "known_error": "In our tests on six semiconductors with 4f electrons in the core, HSE06's gap was narrower than the measured one, mostly an edge of absorption, by 0.35 eV on average and by up to 0.6."}, "notes": ["Real 4f levels can lie within the gap, and absorb light below it.", "The remaining notes are on the crystal's structure and ground state.", "Pr is calculated as trivalent, with its 4f electrons held in the core, so their moment and levels are left out. Its PAW file is pslibrary's, regenerated with an added f projector that was set by agreement with VASP.", "The ground state's values with spin–orbit coupling are our DFT code's without it, plus the changes that VASP finds in r²SCAN, since our DFT code can't add it with our PAW files that hold 4f electrons in the core."], "structure": {"cell": {"a": 12.16, "b": 8.294, "c": 7.618}, "sites": [["Pr", "8d", 0.1777, 0.0001, 0.0191], ["Th", "4c", 0.4913, 0.25, 0.0741], ["S", "4c", 0.2157, 0.25, 0.3005], ["S", "4c", 0.3138, 0.25, 0.8279], ["S", "4c", 0.4985, 0.25, 0.4566], ["S", "8d", 0.0996, 0.0415, 0.661]], "relaxed_in": "r²SCAN", "starting_structure": "a calculated one from the Materials Project"}, "values": {"band_gap_eV": 2.22, "gap_type": "direct", "valence_top_at": "Γ", "conduction_bottom_at": "Γ", "least_direct_gap_eV": 2.22, "band_gap_with_spin_orbit_eV": 2.15, "least_direct_gap_with_spin_orbit_eV": 2.15}, "ground_state": {"method": "r²SCAN", "program": "our DFT code", "energy_above_hull_meV_per_atom": 0, "band_gap_eV": 1.74, "band_gap_with_spin_orbit_eV": 1.67, "magnetic_order_without_4f_moments": "none"}, "notes_on_the_results": {"notes": ["The gap with spin–orbit coupling is HSE06's, less the 0.07 eV that the coupling takes from the gap in VASP's r²SCAN on this structure. That is only an estimate. The least direct gap with it is estimated in the same way. The coupling can't be added in our DFT code, since our PAW files with 4f electrons in the core are only scalar-relativistic."]}, "run_times": {"this_property": ["Our DFT code, HSE06 single point with band energies (32 atoms, 18 k-points, bands at 6 k-points): 12 min on 32 vCPUs (AMD EPYC)."]}}